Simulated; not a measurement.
{"formula": "CsNa2Ge17", "space_group": "Fd-3m", "property": "orbital make-up of the electronic states", "method": {"name": "r²SCAN, with Löwdin's projections of the states", "program": "our DFT code", "known_error": "In our tests on 61 crystals, our DFT code and VASP agreed within 0.05 eV on a centre and 1 point on a share nine times in ten, but another choice of orbitals often changes a share by 10 to 60% of itself, and typically moves a centre by 0.1 eV, or by 0.3 for an early metal's d and 0.7 for a metal's p."}, "notes": ["Our DFT code projects the states on free atoms' orbitals, made orthogonal by Löwdin's method, and our own script averages over energy, so counts and shares are approximate.", "A shell's centre is the mean energy of the middle 80% of its filled states, over all its element's atoms, and its marks are the means around their 10% and 90% points. Its count includes its share of the bonds, so a formally empty shell has one too.", "Energies are from the Fermi level, and states are counted down to −17 eV. A shell may have gaps between its marks, so its centre is a mean and needn't be a level. Weight in a distant band can pull a mark far out, and the centre too.", "Densities of states are of both spins, and are converged to about 5%, except beside narrow peaks and in dips. Those at the Fermi level are averaged over about 0.1 eV, so beside a steep edge they take in its tail.", "The empty d shell of Cs isn't projected on, though those of Ca, Sr and Ba are. So the other atoms' figures take in part of that weight, and can read up to about a fifth higher than they would beside one of those three.", "The rest of the states lies in shells that aren't named, such as most elements' outer s, or in no orbital, as between the atoms. Most metals' empty p shells aren't projected on, so their neighbours' counts and shares take in part of that weight.", "These states are calculated without spin–orbit coupling, which would split Cs 5p."], "values": {"filled_shells": {"Cs 5p": {"electrons_per_atom": 6.0, "centre_eV": -10.42, "lower_mark_eV": -10.6, "upper_mark_eV": -10.3}, "Ge 4s": {"electrons_per_atom": 1.4, "centre_eV": -9.54, "lower_mark_eV": -12.5, "upper_mark_eV": -4.3}, "Ge 4p": {"electrons_per_atom": 2.7, "centre_eV": -4.31, "lower_mark_eV": -9.7, "upper_mark_eV": -2.1}}, "states_at_the_fermi_level_per_eV_per_atom": 0.31, "mean_states_per_eV_per_atom_in_ranges_from_the_fermi_level": {"−1.5 to 0 eV": 0.1, "−0.3 to 0 eV": 0.3, "0 to 0.3 eV": 0.33, "0 to 1.5 eV": 0.44}, "shares_at_the_fermi_level_percent": {"Ge 4p": 59, "Ge 4s": 28, "the rest": 13}, "states_at_the_fermi_level_per_eV_per_atom_of_its_element": {"Ge 4s": 0.099, "Ge 4p": 0.21}}, "structure": {"origin_choice": 2, "cell": {"a": 15.565}, "sites": [["Cs", "8a", 0.125, 0.125, 0.125], ["Na", "16d", 0.5, 0.5, 0.5], ["Ge", "8b", 0.375, 0.375, 0.375], ["Ge", "32e", 0.2826, 0.2826, 0.2826], ["Ge", "96g", 0.0678, 0.0678, 0.8699]], "relaxed_in": "r²SCAN", "starting_structure": "a measured one from the Crystallography Open Database"}, "ground_state": {"method": "r²SCAN", "program": "our DFT code", "energy_above_hull_meV_per_atom": 3, "magnetic_order": "none"}, "notes_on_the_results": {"notes": ["Within 1.5 eV of the Fermi level the density of states, per eV and atom and averaged over about 0.1 eV, is highest (0.58) at +1.35 eV. Unaveraged, it is under 0.002, as in a gap or a very light band, from about −1.78 to −1.28 eV.", "The remaining notes are on the crystal's structure and ground state.", "The ground state's Fermi level lies about 1.4 eV above a gap of about 0.4 eV, with 6 electrons between them for every 40 atoms."]}, "run_times": {"this_property": ["Our DFT code, r²SCAN single point with density of states (40 atoms, 4×4×4 k-mesh, 8×8×8 k-mesh for the density of states): 2.1 min on 16 vCPUs (Intel Xeon)."]}}